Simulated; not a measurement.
{"formula": "Na5VO5", "space_group": "Pbcm", "property": "refractive index and optical absorption", "method": {"name": "r²SCAN by independent particles, moved to HSE06's gap, without excitons, local fields, phonons or spin–orbit coupling", "program": "dft", "known_error": "In our tests on 54 crystals with direct gaps over 1.2 eV, it missed the refractive index measured below the gap by 3% on average, while Abbe numbers were about a quarter too high, and absorption near the edge was often only half the measured."}, "notes": ["The onsets share the error of HSE06's gap. In our tests on 25 oxides of early transition metals to which it gave 2 to 4 eV, HSE06 missed the measured gap, mostly an edge of absorption, by 0.4 eV on average, and was usually too wide.", "Coordinates of k are in the reciprocal axes of the conventional cell.", "The remaining notes are on the crystal's structure and ground state.", "In our tests on thirteen oxides of pentavalent V, the gap in r²SCAN was from 13% narrower than the measured one to 30% wider, and more often wider."], "caution": "The crystal's structure or ground state is in some doubt; see the notes after the results.", "values": {"refractive_index_at_long_wavelengths": 1.73, "electronic_permittivity": 2.99, "refractive_index_at_589_nm": 1.78, "refractive_index_at_589_nm_by_polarisation": {"along a": 1.77, "along b": 1.79, "along c": 1.78}, "birefringence_at_long_wavelengths": 0.017, "birefringence_at_589_nm": 0.022, "abbe_number": 20, "onset_of_direct_absorption_at_1_per_μm_eV": 3.7, "onset_above_band_gap_eV": 0.02, "onset_of_direct_absorption_at_10_per_μm_eV": 3.8, "direct_absorption_at_589_nm_per_μm": 0, "efficiency_of_an_ideal_solar_cell_0.5_μm_thick_by_direct_absorption_percent": 0.6}, "structure": {"cell": {"a": 5.742, "b": 15.951, "c": 6.564}, "sites": [["Na", "4c", 0.0209, 0.25, 0], ["Na", "4d", 0.1754, 0.0839, 0.25], ["Na", "4d", 0.5061, 0.2307, 0.25], ["Na", "8e", 0.2805, 0.5814, 0.0145], ["V", "4d", 0.2877, 0.4071, 0.25], ["O", "4d", -0.0089, 0.9461, 0.25], ["O", "4d", 0.1404, 0.6726, 0.25], ["O", "4d", 0.4812, 0.4887, 0.25], ["O", "8e", 0.3448, 0.1532, 0.5391]], "relaxed_in": "r²SCAN", "starting_structure": "a calculated one from the Materials Project"}, "ground_state": {"method": "r²SCAN", "program": "dft", "energy_above_hull_meV_per_atom": 0, "magnetic_order": "none"}, "notes_on_the_results": {"notes": ["Every transition is moved up by 1.20 eV, which makes the least direct gap 3.70 eV, as in HSE06. The band gap in HSE06 is 3.67 eV, and without phonons nothing is absorbed between the two.", "The transition across r²SCAN's least direct gap, at a point near k = (0.5, 0.02, 0.36), is weak: its Kane energy 2|p|²/m is 0.05 eV, as a mean over polarisations (0.00 along a, 0.03 along b and 0.10 along c). Several states lie at each end, and the Kane energy is summed over those at one end. The first transition at that point whose mean Kane energy is 1 eV or more lies 2.30 eV higher.", "The polarisations' onsets lie close together: their spread, from where one reaches 1 per μm to where all do, is 0.06 eV.", "Up to 11 eV, the mean ε₂, smoothed by 0.1 eV, has peaks of 1.2 at 3.9 eV, 5.9 at 6.0 eV, 4.2 at 7.5 eV and 4.8 at 8.9 eV.", "The remaining notes are on the crystal's structure and ground state.", "Learned potentials relaxed some other structures of this formula and put them higher, and DFT didn't calculate them, so one may still be lower."]}, "run_times": {"this_property": ["HSE06 single point with band energies (44 atoms, 18 k-points, bands at 8 k-points): 27 s on 32 vCPUs (AMD EPYC).", "r²SCAN single point with independent-particle optics (44 atoms, 32 k-points, 16-point k-mesh for the optics, 325 bands, k·p interpolation between the k-points): 47 s on 16 vCPUs (AMD EPYC).", "r²SCAN single point with independent-particle optics (44 atoms, 32 k-points, 1 k-point for the optics, 82 empty bands): 28 s on 16 vCPUs (AMD EPYC).", "Together these used 34 vCPU-minutes."]}}